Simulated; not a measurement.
{"formula": "HgNi2S3", "space_group": "P-3m1", "property": "band gap", "method": {"name": "HSE06, without phonons or spin–orbit coupling, but for the values that name the coupling", "program": "dft", "known_error": "In our tests HSE06 closed several narrow gaps, of up to 0.3 eV, and an optical one of 0.75 eV. A zero can also be false where the real crystal has a lower symmetry."}, "notes": ["The calculation keeps the crystal's symmetry, so it could miss a gap that needs orbitals or charges to order, or atoms to pair."], "values": {"band_gap_eV": 0.0, "band_gap_with_spin_orbit_eV": 0.0}, "structure": {"cell": {"a": 6.679, "c": 5.266}, "sites": [["Hg", "2d", "1/3", "2/3", 0.3677], ["Ni", "1a", 0, 0, 0], ["Ni", "3e", 0.5, 0, 0], ["S", "6i", 0.1724, 0.8276, 0.7873]], "relaxed_in": "r²SCAN", "starting_structure": "a calculated one, made by putting other elements into a structure from the Materials Project or the Crystallography Open Database and relaxing it with the learned potential PET-OMat"}, "ground_state": {"method": "r²SCAN", "program": "dft", "energy_above_hull_meV_per_atom": 0, "band_gap_eV": 0.0, "band_gap_with_spin_orbit_eV": 0.0, "magnetic_order": "none"}, "notes_on_the_results": {"notes": ["When HSE06 is made self-consistent with spin–orbit coupling, any gap is still under 0.05 eV."]}, "run_times": {"this_property": ["HSE06 single point with band energies (12 atoms, 80 k-points, bands at 8 k-points): 46 s on 16 vCPUs (Intel Xeon).", "HSE06 single point (12 atoms, 80 k-points): 22 s on 16 vCPUs (AMD EPYC).", "HSE06+SOC single point with band energies (12 atoms, 80 k-points, bands at 3 k-points): 7.0 min on 32 vCPUs (Intel Xeon).", "Together these used 4.1 vCPU-hours."]}}